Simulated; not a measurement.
{"formula": "LaRu4Sb12", "space_group": "Im-3", "property": "relaxed structure and ground state", "method": {"name": "optB88-vdW", "program": "VASP 6.6.1", "in_general": "The crystal is relaxed with density functional theory in VASP, a plane-wave PAW code, using optB88-vdW, a nonlocal van der Waals functional, with spin. DFT starts from a learned potential's guess (PET-MAD or PET-OMat) where that lies near the starting structure, and from the starting structure too where the guess goes far. A few collinear magnetic orders are tried wherever a moment survives, and the relaxation keeps the starting symmetry unless such an order lowers it. All this is at 0 K, for perfectly ordered crystals, without zero-point energy, spin–orbit coupling or a Hubbard U. VASP gives the energies, forces and stresses, and our own optimiser moves the atoms and the cell, with the stress corrected for the finite cutoff."}, "structure": {"cell": {"a": 9.408}, "sites": [["La", "2a", 0, 0, 0], ["Ru", "8c", 0.25, 0.25, 0.25], ["Sb", "24g", 0, 0.158, 0.3401]], "relaxed_in": "optB88-vdW", "starting_structure": "a calculated one from the Materials Project", "before_relaxation": {"space_group": "Im-3", "cell": {"a": 9.337}, "sites": [["La", "2a", 0, 0, 0], ["Ru", "8c", 0.25, 0.25, 0.25], ["Sb", "24g", 0, 0.1586, 0.3412]]}}, "values": {"volume_Å3_per_atom": 24.5, "density_g_per_cm3": 7.99, "formation_energy_eV_per_atom": -0.316, "band_gap_eV": 0.0, "magnetic_order": "none"}, "notes_on_the_results": {"notes": ["Relaxed LaRu₄Sb₁₂: space group Im-3, 17 atoms in the primitive cell, 24.50 Å³ per atom, 7.99 g/cm³", "Neighbours: La has 12 Sb at 3.53 Å [distorted icosahedron]. Ru has 6 Sb at 2.65 Å [octahedron, angles 84 to 96°]. Sb has 2 Ru at 2.65 Å (125° apart), 2 Sb at 2.97 and 3.01 Å and 1 La at 3.53 Å.", "Formation energy: −0.316 eV per atom, from double hcp La (space group P6_3/mmc), hcp Ru (space group P6_3/mmc) and rhombohedral Sb (space group R-3m).", "Magnetism: no moments survive from a start with parallel spins.", "Band gap (optB88-vdW): none, so it is a metal. The density of states at the Fermi level, averaged over about 0.1 eV, is 0.55 per eV per atom."]}, "run_times": {"this_calculation": ["VASP, optB88-vdW single point, 2 runs (17 atoms): 2.2 min (3×3×3 k-mesh, spin-polarised, light settings) and 3.1 min (5×5×5 k-mesh) on 32 vCPUs.", "The learned potential PET-OMat, finite-difference Hessian to precondition DFT's relaxation (17 atoms): 10 s on 4 vCPUs (AMD EPYC).", "VASP, optB88-vdW relaxation (17 atoms, 4×4×4 k-mesh, 3 steps): 4.9 min on 32 vCPUs (Intel Xeon).", "VASP, optB88-vdW single point with band energies (17 atoms, 5×5×5 k-mesh, bands at 23 k-points): 7.5 min on 32 vCPUs (AMD EPYC).", "Together these used 9.4 vCPU-hours."]}}